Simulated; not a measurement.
{"formula": "La6Sb2PTe3", "space_group": "C2/m", "property": "electric field gradients and quadrupole couplings", "method": {"name": "r²SCAN+rVV10", "program": "dft", "known_error": "In our tests on 74 crystals, 83 quadrupole couplings of various elements lay typically 10% from the measured ones, and within 25% four times in five, though small ones can be far off."}, "notes": ["The gradients are for atoms at rest. Vzz is the tensor's principal value of largest size. A coupling is the size of eQVzz/h, for the isotope's tabulated quadrupole moment Q (Stone, IAEA, INDC(NDS)-0833, 2021). A site's number counts its element's sites in the structure's order.", "Spin–orbit coupling is left out, which can move the gradients at and beside Sb and Te. In our tests it moved some heavy elements' by next to nothing, and Bi's in Bi₂Se₃ by over half."], "caution": "Some of these results are doubtful; see the notes after them.", "structure": {"cell": {"a": 19.837, "b": 4.515, "c": 9.131, "beta": 103.81}, "sites": [["La", "4i", 0.1546, 0, 0.0813], ["La", "4i", 0.1675, 0, 0.5792], ["La", "4i", 0.5, 0, 0.2229], ["Sb", "4i", 0.3341, 0, 0.6672], ["P", "2a", 0, 0, 0], ["Te", "2c", 0, 0, 0.5], ["Te", "4i", 0.3297, 0, 0.1644]], "relaxed_in": "r²SCAN+rVV10", "starting_structure": "a calculated one from the Alexandria database"}, "values": {"sites": {"La1": {"Vzz_1e21_V_per_m2": -0.97, "asymmetry": 0.66, "isotope": "139La", "quadrupole_coupling_size_MHz": 4.81, "highest_NQR_line_MHz": 0.982}, "La2": {"Vzz_1e21_V_per_m2": 0.24, "asymmetry": 0.54, "isotope": "139La", "quadrupole_coupling_size_MHz": 1.18, "highest_NQR_line_MHz": 0.245}, "La3": {"Vzz_1e21_V_per_m2": -1.21, "asymmetry": 0.56, "isotope": "139La", "quadrupole_coupling_size_MHz": 6.04, "highest_NQR_line_MHz": 1.25}, "Sb": {"Vzz_1e21_V_per_m2": 1.71, "asymmetry": 0.27, "Vzz_axis": "at 61° to its shortest bond (to La)", "isotope": "121Sb", "quadrupole_coupling_size_MHz": 22.4, "highest_NQR_line_MHz": 6.62}, "P": {"Vzz_1e21_V_per_m2": -0.71, "asymmetry": 0.39}, "Te1": {"Vzz_1e21_V_per_m2": -4.51, "asymmetry": 0.44}, "Te2": {"Vzz_1e21_V_per_m2": 2.17, "asymmetry": 0.61}}}, "ground_state": {"method": "r²SCAN+rVV10", "program": "dft", "energy_above_hull_meV_per_atom": 12, "magnetic_order": "none"}, "notes_on_the_results": {"notes": ["By Löwdin's projections, Sb's p orbital along the axis of Vzz holds 1.30 electrons, and the two across it 1.29 each on average. These counts move charge from anions to cations, so they compare only between sites with like neighbours, and to about 0.03 electron. In our tests an imbalance of under 0.2 electron followed the gradient poorly.", "At La1, La2, La3, P, Te1 and Te2, a coarser mesh of k-points may change the gradient by up to a quarter, or by 0.04 × 10²¹ V/m² where it is small."]}, "run_times": {"this_property": ["r²SCAN+rVV10 single point with electric field gradients, 2 runs (12 atoms): 24 s (240 k-points) and 45 s (525 k-points) on 16 vCPUs.", "r²SCAN+rVV10 single point (12 atoms, 240 k-points): 35 s on 16 vCPUs (AMD EPYC).", "Together these used 28 vCPU-minutes."]}}